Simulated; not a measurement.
{"step": "Si3H8* → SiH3SiHSiH3* + H*", "covered_by": "F*, 18 in the cell, or 14.5 a nm²", "face": "tetragonal MoSi₂(112)", "about": "Part of a network of reactions for the thermal atomic layer deposition of MoSi2 on itself. The slab was cut from the crystal at rev-vdW-DF2's lattice (a = 3.215, c = 7.867 Å), and is 8.3 Å thick, with its lowest 57% of atoms held and Si outermost. In rev-vdW-DF2 it had the lowest surface energy of 19 endings of 9 low-index faces that aren't polar, each in its smallest cell, at chemical potentials midway between those of the film's equilibria with its two neighbouring solids. In rev-vdW-DF2's tests of this slab with Cl, CO and an adatom, a finer k-mesh than the energies' moved an energy of adsorption by up to 0.02 eV (1.8%), a wider cell (where the site was the same) by 0.03 eV (2.3%), and more held layers by 0.09 eV (7.4%), where the percentages are of those energies' mean size. Its outer atoms shift off their symmetric places, in patterns that lie within 0.02 eV a cell of one another. The film is taken to be this form of the crystal, though it may grow in another, or be amorphous.", "method": "Plane-wave PAW DFT in our DFT code. rev-vdW-DF2 made the structures and vibrations, from starts that learned potentials proposed, and r²SCAN+rVV10, optB88-vdW and RPBE are single points on those structures. optB88-vdW is close kin to rev-vdW-DF2, so their agreement shows little. RPBE has no dispersion, so it binds large fragments too weakly, to the slab and to each other. A star marks what is adsorbed. Energies are electronic, with no zero-point energy unless they say so. PET-MAD ran with D3 dispersion. The slab is Mo24Si60, with its lowest 48 atoms held, in a cell of 1.24 nm² by 27.5 Å, with a dipole correction. Its k-mesh is 2×2 shifted for structures and 3×3 for energies, which are extrapolated from a Gaussian smearing of 0.2 eV. Each energy had a search for lower electronic states. rev-vdW-DF2's also tested for a magnet, and the other methods have spin only where it found one. In a bond or a structure the slab's atoms are marked (s) and the layer's (l), and z is from the slab's highest atom under the layer alone. Atoms count as bonded within 1.22 times the sum of their covalent radii plus 0.1 Å, and hollows of different stacking aren't told apart. Wavenumbers are with the slab held still, so by the reduced mass the stretch of a bond to one of its atoms is too low, by up to about half where that atom is much the lighter. The layer is held still too, so the stretch of a heavy atom's bond to one of its light atoms can be several times too low. The layer's copies are spectators, and whatever the equation names is added to them. Every structure has that same count, which stay whole on the slab but are arranged anew, and its energy is taken against the layer alone, as its own search arranged it, which needn't be the lowest way. What is added can squeeze the spectators into the rest of a small cell, which can cost more than on a wide face at this coverage. Only a metal atom that is added, bare or in a complex, may bond to spectators, and not if one of its ligands is their like. Any other bond to one counts as another species, and so as another step. Whether such a layer would form, or last at a process's temperature, isn't tested here. Each reactant and product is at its lowest found, in a cell of its own with the whole layer. But Si3H8* was sought by landing the free molecule, so a lower form may lie behind a barrier. A path may pass through such a form, and the values still count from the given one.", "the_layer_alone_in_rev-vdW-DF2": {"copies_by_their_bonds": {"F to 1 Si": 13, "F to 1 Mo and 1 Si": 3, "F to 2 Si": 2}, "it_rebuilds_the_face": "It moves atoms of the slab by up to about 1.5 Å."}, "search": "The learned potential PET-MAD began 18 scans and 40 guesses with the bonds half made, tried tops in 112 further arrangements of the spectators, and refined the lowest. Another search began from a low pose of Si3H8* that DFT had relaxed. DFT tried only the lowest few paths, and a lower one may exist. Moves between sites, of the spectators too, are taken to be faster than the step.", "known_errors": ["Against 15 barriers of small molecules on Ru, Rh, Ir and NiAl, derived from measurements (three are those of functionals that match molecular beams, one of them RPBE), the mean absolute error was 0.41 eV (46% of the mean size) in rev-vdW-DF2, 0.50 (55%) in r²SCAN+rVV10, 0.35 (39%) in optB88-vdW and 0.16 (18%) in RPBE. On average rev-vdW-DF2 put the 7 from the gas 0.56 eV (77%) too low, the 5 splittings on the surface 0.29 eV (31%) too low and the 3 recombinations 0.28 eV (22%) too high. In rev-vdW-DF2, 29 differences between them of over 0.2 eV (0.87 on average) were 58% off, and 86% had the right sign. So rev-vdW-DF2 missed our pass mark (0.2 eV and 25%, with differences under 50% off and 85% right in sign). RPBE met it. Trends between faces are barely tested. No measured case had a halogen, a precursor or a large ligand, or was on Mo or a silicide.", "That check is of clean faces. Among spectators only two values were checked, water's binding among O on Ru and CO's barrier to burning among O on Rh (with 0.44 of a layer, against the measured 0.5), and the mean absolute error was 0.18 eV (20% of the mean size) in rev-vdW-DF2, 0.33 (37%) in r²SCAN+rVV10, 0.18 (21%) in optB88-vdW and 0.27 (30%) in RPBE. These are too few for a pass.", "A lower arrangement may exist. A fragment that is no step's reactant has seldom had such a start.", "Of 161 random states and tops on covered faces, a search twice as long from another seed found one lower by over 0.1 eV for 29 (18%), by 1.12 eV at most, and only a higher one for 25. It found one for 1 of the 2 that had none.", "In 14 random cases with no spin in the narrower cells, VASP's r²SCAN+rVV10 gave the saddles' heights over their two ends within 0.008 eV of this program's on average (1.0% of their mean size), and 0.04 eV at worst."], "outcome": "The top is a saddle that was converged on DFT's forces, with a negative curvature along its mode. DFT relaxations from its two sides gave the structures before and after it. Those could stop at 0.05 eV/Å, so either may be a shelf and no true minimum.", "top_above_the_reactants_eV": {"covered": {"rev-vdW-DF2": 1.26, "r²SCAN+rVV10": 1.25, "optB88-vdW": 1.29, "RPBE": 1.68, "range": "0.43 eV, 31% of their mean size (0.04 eV without RPBE)"}, "clean": {"rev-vdW-DF2": 0.38, "r²SCAN+rVV10": 0.33, "optB88-vdW": 0.46, "RPBE": 0.43}}, "top_above_the_free_molecule_eV": {"covered": {"rev-vdW-DF2": 0.67, "r²SCAN+rVV10": 0.65, "optB88-vdW": 0.51, "RPBE": 1.98, "range": "1.47 eV, 154% of their mean size (0.16 eV without RPBE)", "signs": "agree"}, "clean": {"rev-vdW-DF2": -0.16, "r²SCAN+rVV10": -0.19, "optB88-vdW": -0.18, "RPBE": 0.7}}, "top_above_the_products_eV": {"covered": {"r²SCAN+rVV10": 1.03, "optB88-vdW": 0.78, "RPBE": 0.33}, "clean": {"rev-vdW-DF2": 1.6, "r²SCAN+rVV10": 1.71, "optB88-vdW": 1.67, "RPBE": 1.65}}, "reaction_energy_eV": {"covered": {"r²SCAN+rVV10": 0.22, "optB88-vdW": 0.51, "RPBE": 1.34, "signs": "agree"}, "clean": {"rev-vdW-DF2": -1.22, "r²SCAN+rVV10": -1.37, "optB88-vdW": -1.2, "RPBE": -1.22}}, "rise_of_the_top_from_the_clean_face_eV": {"r²SCAN+rVV10": 0.84, "optB88-vdW": 0.69, "RPBE": 1.28, "signs": "agree"}, "rates": {"about": "By transition-state theory, at kT/h over the highest in free energy of the top and the two sides, with no tunnelling, diffusion or count of equivalent paths. Where two fragments meet, a constant is per site, and is to be multiplied by both coverages. The adsorbate's atoms vibrate harmonically on a rigid slab, with imaginary modes and those under 50 cm⁻¹ raised to that, which understates the entropy of what is loosely bound. They leave out the layer's own vibrations and the entropy of its arrangements.", "°C": [200, 300, 400], "forward": {"rev-vdW-DF2_zero_point_change_to_the_top_eV": -0.03, "rev-vdW-DF2_prefactor_over_the_top_at_300_°C_per_s": "9.3e+11", "log10_rate_constant_per_s": {"rev-vdW-DF2": [-1.1, 1.2, 2.8], "r²SCAN+rVV10": [-1.1, 1.2, 2.8], "optB88-vdW": [-1.4, 0.9, 2.6], "RPBE": [-5.6, -2.5, -0.3], "range": [4.5, 3.7, 3.1], "range_without_RPBE": [0.3, 0.3, 0.2]}}, "backward": {"rev-vdW-DF2_zero_point_change_to_the_top_eV": -0.04, "rev-vdW-DF2_prefactor_over_the_top_at_300_°C_per_s": "1.2e+13", "log10_rate_constant_per_s": {"rev-vdW-DF2": [4.6, 6.1, 7.2], "r²SCAN+rVV10": [2.5, 4.4, 5.7], "optB88-vdW": [5.1, 6.6, 7.6], "RPBE": [9.8, 10.5, 10.9], "range": [7.3, 6.1, 5.2], "range_without_RPBE": [2.6, 2.2, 1.9]}}, "from_the_gas": {"about": "Of an ideal gas that is trapped at every collision, and then either leaves or takes this step, on 15 sites a nm². It assumes a free way to where the path begins, which may be a ready hole in the layer, so the real chance may be orders of magnitude lower.", "collisions_per_site_and_s_at_10_Pa": [8400.0, 7600.0, 7000.0], "log10_chance_per_collision_if_the_way_in_is_free": {"rev-vdW-DF2": [-12.5, -11.1, -10.1], "r²SCAN+rVV10": [-12.3, -10.9, -9.9], "optB88-vdW": [-10.8, -9.7, -8.9], "RPBE": [-26.5, -22.6, -19.9], "range": [15.7, 12.9, 11.0], "range_without_RPBE": [1.7, 1.4, 1.2]}}}, "in_rev-vdW-DF2": {"apart": {"Si3H8*": "no bond to the slab", "H*": "H to 1 Mo and 1 Si", "SiH3SiHSiH3*": "Si to 1 Si"}, "along_the_path": {"before": {"eV_against_the_top_on_the_structures_mesh": -1.27, "parting_Si5–H7_Å": 1.54, "bonded": "no bond to the slab"}, "top": {"eV_against_the_top_on_the_structures_mesh": 0.0, "parting_Si5–H7_Å": 2.1, "bonded": "Si to 1 Si; H to 1 Si"}, "after": {"eV_against_the_top_on_the_structures_mesh": -0.68, "parting_Si5–H7_Å": 3.13, "bonded": "Si to 1 Si; H to 2 Si"}}, "at_the_top": {"bonds_to_the_slab_Å": {"Si5–Si(s)": [2.68], "H7–Si(s)": [1.57]}, "own_bonds_Å": {"Si1–H2": 1.5, "Si1–H3": 1.49, "Si1–H4": 1.49, "Si1–Si5": 2.36, "Si5–H6": 1.49, "Si5–Si8": 2.36, "Si8–H9": 1.5, "Si8–H10": 1.49, "Si8–H11": 1.49}, "bader_charge_e": -0.12, "bader_charges_e": {"Si1": 2.11, "Si5": 0.58, "Si8": 2.1}, "work_function_eV": {"the_layer_alone": 6.65, "with_it": 6.06}, "wavenumbers_cm-1": "772i 33 68 83 114 124 129 160 220 234 389 403 430 489 504 544 627 635 670 824 849 908 913 919 923 1729 2124 2138 2176 2179 2181 2200 2204", "to_the_nearest_spectators_Å": ["H7–F(l) 2.35", "H6–F(l) 2.60", "H3–F(l) 2.69"], "structure_Å": "Si1 0.00 0.00 2.92; H2 -0.57 -0.93 3.95; H3 -1.10 0.55 2.09; H4 0.75 1.09 3.61; Si5 1.54 -1.42 1.84; H6 0.94 -2.79 1.75; H7 2.73 -0.40 0.45; Si8 3.32 -1.58 3.38; H9 2.56 -1.58 4.67; H10 4.22 -0.40 3.34; H11 4.07 -2.87 3.27; Si(s) 1.99 -1.06 -0.77; F(l) 4.30 1.26 1.00; F(l) -0.07 -5.16 1.42; F(l) -1.34 3.06 1.15"}}, "notes": ["In RPBE the reactant lies above the free molecule at this structure, so barriers and rates from that state mean little there."], "notes_on_the_results": {"doubts": ["Si3H8*, with the layer, moves an atom of the slab by about 1.5 Å, so it doesn't simply lie on the face as that was cut.", "H*, with the layer, moves an atom of the slab by about 1.55 Å, so it doesn't simply lie on the face as that was cut.", "SiH3SiHSiH3*, with the layer, moves an atom of the slab by about 1.28 Å, so it doesn't simply lie on the face as that was cut.", "The top, with the layer, moves an atom of the slab by about 1.48 Å, so it doesn't simply lie on the face as that was cut.", "The top is taken against the reactant's rearranged layer too."]}, "run_times": ["a search for a fragment's layers with the learned potential PET-MAD (113 atoms): 2,383 s on 16 vCPUs (AMD EPYC).", "anneals by molecular dynamics, and relaxations with a learned potential, and not DFT (102 atoms): 85 s on one shared H100.", "relaxations with a learned potential, and not DFT (102 atoms): 3 s on one shared H100.", "rev-vdW-DF2 relaxation of a slab in our DFT code, 5 runs (102 atoms): 80 to 124 s each on 16 vCPUs (AMD EPYC, Intel Xeon).", "rev-vdW-DF2 single point on a slab in our DFT code, with a search for lower electronic states, 6 runs (102 to 113 atoms): 31 to 291 s each on 16 vCPUs (AMD EPYC, Intel Xeon).", "a search for a fragment's poses with the learned potential PET-MAD (95 atoms): 628 s on 16 vCPUs (AMD EPYC).", "a search for a step's saddles with the learned potential PET-MAD, 3 runs (95 to 113 atoms): 1,025 to 2,737 s each on 16 vCPUs (AMD EPYC, Intel Xeon).", "a search for a fragment's poses among spectators with the learned potential PET-MAD (113 atoms): 897 s on 16 vCPUs (Intel Xeon).", "rev-vdW-DF2 search for a saddle and its ends in our DFT code, with the learned potential PET-MAD choosing the steps, 2 runs (113 atoms): 781 to 1,836 s each on 16 vCPUs (Intel Xeon).", "r²SCAN+rVV10 single point on a slab in our DFT code, with a search for lower electronic states, 3 runs (102 to 113 atoms): 137 to 178 s each on 16 vCPUs (AMD EPYC, Intel Xeon).", "optB88-vdW single point on a slab in our DFT code, with a search for lower electronic states, 3 runs (102 to 113 atoms): 44 to 64 s each on 16 vCPUs (AMD EPYC, Intel Xeon).", "RPBE single point on a slab in our DFT code, with a search for lower electronic states, 3 runs (102 to 113 atoms): 32 to 43 s each on 16 vCPUs (AMD EPYC).", "rev-vdW-DF2 force constants of an adsorbate by finite differences in our DFT code, 2 runs (113 atoms): 384 to 847 s each on 16 vCPUs (AMD EPYC, Intel Xeon)."]}